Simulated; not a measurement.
{"formula": "Mn2GaCr3S8", "space_group": "R-3m", "property": "lattice thermal conductivity", "of": {"temperature_K": 300}, "method": {"name": "the phonons' Boltzmann equation with three-phonon, four-phonon and isotope scattering but none by spins, and wave-like tunnelling between branches, on forces from r²SCAN", "program": "The DFT code, phono3py 4.13 and FourPhonon 1.3, with our own scripts for the force constants", "known_error": "In our test of r²SCAN near 300 K on 44 crystals that are bonded in three dimensions, it lay typically 13% above single crystals' measured values and 50% above polycrystals', and one in ten was off by a factor of 2. None of those was a metal or a magnet, or held hydrogen."}, "notes": ["The conductivity is a mean over directions, for the perfect lattice as it is at 0 K, whether or not that survives to this temperature.", "The force constants were fitted to the forces in 46 randomly displaced supercells, with Born charges found by perturbation theory with PBEsol+U, on the crystal as relaxed in that, with a U of 2.8 eV on Cr and 3.9 eV on Mn.", "The forces are those of the antiferromagnetic state that was calculated, at 0 K. Heat that the spins carry is left out, and so is their scattering of phonons. That scattering would lower the lattice's part, above all where the spins are disordered. In our test at 300 K, MnF₂, MnO and MnTe, and NiO and Fe₂O₃ with a U, came out at 0.7 to 1.4 times their measured conductivities, but Cr₂O₃ at 3.4 times.", "The strongest bonds set the cubic forces' share, which says little of a loosely held atom.", "The carriers' medians are weighted by the heat that each mode carries, and that of the free path needn't be the product of the other two. These medians follow whichever modes still carry the heat, so more scattering can raise them.", "Branches are counted from the lowest at each wavevector.", "The phonons' mesh has 729 wavevectors, and a listed mode's share of the heat is that of all its equivalent wavevectors together. The modes nearest Γ also stand for the longer waves that the mesh misses, so their shares, and those of the lowest frequencies, depend on the mesh.", "Tunnelling between branches is in the conductivity, and is left out of the shares of the heat and of the medians.", "The crystal is taken as perfectly ordered, and any mixing of its elements on one kind of site, as in a solid solution, would usually lower the conductivity, and greatly if their masses differ widely.", "An element's sites are numbered in the order in which the structure lists them.", "The heat capacity and the diffusivity too are the vibrations' alone.", "Wavevectors q are in the reciprocal axes of the conventional cell.", "The remaining notes are on the crystal's structure and ground state.", "r²SCAN can choose the wrong magnetic order, or give one to a crystal that really has none."], "caution": "The crystal's structure or ground state is in some doubt; see the notes after the results.", "structure": {"cell": {"a": 7.166, "c": 17.578}, "sites": [["Mn", "6c", 0, 0, 0.3752], ["Ga", "3a", 0, 0, 0], ["Cr", "9d", 0.5, 0, 0.5], ["S", "6c", 0, 0, 0.2384], ["S", "18h", 0.1532, 0.8468, 0.088]], "relaxed_in": "r²SCAN", "starting_structure": "a calculated one from the Materials Project"}, "values": {"conductivity_W_per_m_K": 11, "conductivity_by_axis_W_per_m_K": {"a": 11, "b": 11, "c": 11}, "isotopically_pure_conductivity_W_per_m_K": 11, "conductivity_in_100_nm_grains_W_per_m_K": 5.0, "conductivity_by_axis_within_one_100_nm_grain_W_per_m_K": {"a": 5.1, "b": 5.1, "c": 4.8}, "frequency_below_which_heat_is_carried_in_100_nm_grains_cm-1": {"50%": 72, "90%": 200}, "percent_of_heat_by_the_lowest_three_branches_in_100_nm_grains": 68, "lattice_thermal_diffusivity_mm2_per_s": 5.6, "isochoric_heat_capacity_MJ_per_m3_K": 1.98, "heat_carriers": {"median_free_path_nm": 140, "median_speed_km_per_s": 3.2, "median_lifetime_ps": 39, "percent_of_heat_capacity_that_carries_half_the_heat": 0.53}, "frequency_below_which_heat_is_carried_cm-1": {"50%": 53, "90%": 146}, "percent_of_heat_by_frequency_cm-1": {"0 to 20": 10, "20 to 40": 27, "40 to 60": 23, "60 to 80": 17, "80 to 100": 8, "100 to 120": 2, "120 to 140": 2, "140 to 160": 2, "160 to 180": 2, "180 to 200": 2, "over 200": 5}, "percent_of_heat_by_branch": {"1": 22, "2": 35, "3": 28, "4": 1, "5": 2, "6": 1, "7 to 42": 12}, "modes_that_carry_the_most_heat": [{"branch": 3, "at": "q = (1/9, 0, 0)", "equivalent_wavevectors": 6, "frequency_cm-1": 37, "speed_km_per_s": 6.1, "lifetime_ps": 120, "percent_of_heat": 8.9}, {"branch": 2, "at": "q = (1/9, 0, 0)", "equivalent_wavevectors": 6, "frequency_cm-1": 19, "speed_km_per_s": 3.2, "lifetime_ps": 250, "percent_of_heat": 5.5}, {"branch": 2, "at": "q = (1/9, 0, 1/3)", "equivalent_wavevectors": 6, "frequency_cm-1": 30, "speed_km_per_s": 3.5, "lifetime_ps": 140, "percent_of_heat": 3.4}, {"branch": 1, "at": "q = (0, 1/9, 1/3)", "equivalent_wavevectors": 6, "frequency_cm-1": 30, "speed_km_per_s": 3.5, "lifetime_ps": 140, "percent_of_heat": 3.2}, {"branch": 3, "at": "q = (1/9, 0, 1/3)", "equivalent_wavevectors": 6, "frequency_cm-1": 53, "speed_km_per_s": 5.9, "lifetime_ps": 44, "percent_of_heat": 2.9}, {"branch": 3, "at": "q = (0, 0, 1/3)", "equivalent_wavevectors": 2, "frequency_cm-1": 40, "speed_km_per_s": 6.3, "lifetime_ps": 85, "percent_of_heat": 2.8}, {"branch": 1, "at": "q = (1/9, 0, 0)", "equivalent_wavevectors": 6, "frequency_cm-1": 18, "speed_km_per_s": 3.0, "lifetime_ps": 140, "percent_of_heat": 2.8}, {"branch": 2, "at": "q = (0, 1/9, 1/3)", "equivalent_wavevectors": 6, "frequency_cm-1": 30, "speed_km_per_s": 3.3, "lifetime_ps": 110, "percent_of_heat": 2.4}], "heat_capacity_weighted_anharmonic_linewidth_percent_of_frequency": 0.94, "cubic_forces_at_classical_thermal_displacements_percent_of_harmonic": 17, "four_phonon_percent_of_heat_carrying_phonons_scattering": 5, "tunnelling_percent_of_conductivity": 2}, "ground_state": {"method": "r²SCAN", "program": "dft", "energy_above_hull_meV_per_atom": 22, "magnetic_order": "antiferromagnetic"}, "notes_on_the_results": {"notes": ["The conductivity would be 5% higher without four-phonon scattering, and unchanged in the relaxation-time approximation.", "Our own correction for the longest sound waves, which phono3py's mesh samples poorly, gives 15% of the conductivity.", "The grains' walls are taken to scatter every phonon. The conductivity in grains includes 0.25 W/(m K) of tunnelling, which was calculated again with the walls' scattering added to the modes' widths. The values by axis within one grain include tunnelling.", "By the fitted force constants, the lowest optical mode at Γ is 105 cm⁻¹, moving the atoms mostly perpendicular to c, with 55% of its kinetic energy on Ga, 22% on S (12% on S1 and 11% on S2) and 22% on Cr; and the lowest mode of the waves that double the cell, at q = (0, 0, 3/2), is 64 cm⁻¹, moving the atoms mostly perpendicular to c, with 46% of its kinetic energy on S (30% on S2 and 15% on S1), 38% on Cr and 16% on Mn. A mode can be low because its atoms are heavy, so these shares needn't show which atom is held most loosely.", "A separate calculation of its harmonic spectrum, by frozen waves, found no imaginary mode at its own wavevectors.", "The remaining notes are on the crystal's structure and ground state.", "Without a U, the gap in r²SCAN of a compound with moments on an open d shell can be several times too narrow."]}, "run_times": {"this_property": ["Drawing of randomly displaced supercells: 2 s on 4 vCPUs (Intel Xeon).", "r²SCAN single point, 50 runs (spin-polarised): from 36 s (84 atoms, 6 k-points) to 3.4 min (140 atoms, 2×2×2 k-mesh) on 16 vCPUs (AMD EPYC), summing to 66 min.", "PBEsol+U single point (28 atoms, 25 k-points, spin-polarised): 11 s on 4 vCPUs (AMD EPYC).", "PBEsol+U single point (28 atoms, 108 k-points, spin-polarised): 12 s on 16 vCPUs (AMD EPYC).", "PBEsol+U relaxation (28 atoms, 25 k-points, spin-polarised, 5 steps): 14 s on 16 vCPUs (AMD EPYC).", "PBEsol+U single point with band energies, 2 runs (28 atoms, 108 k-points, spin-polarised): 15 s (bands at 3 k-points) and 28 s (bands at 26 k-points) on 16 vCPUs (AMD EPYC).", "PBEsol+U DFPT permittivity and Born charges with their ground state (28 atoms, 49 k-points, further k-points of its own for the field's response, spin-polarised): 92 s on 16 vCPUs (AMD EPYC).", "phono3py and FourPhonon, phonon Boltzmann transport with three-phonon scattering and randomly sampled four-phonon processes, after a fit of force constants to given forces (14 atoms, 729 three-phonon q-points): 4.5 min on 16 vCPUs (AMD EPYC).", "Together these used 20 vCPU-hours."]}}